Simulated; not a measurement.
{"property": "capture of carriers at a defect's level", "host": "wurtzite GaN", "formula": "GaN", "space_group": "P6_3mc", "defect": "Ca on a site of Ga next to Ca on a site of Ga", "symbol": "Ca_Ga–Ca_Ga", "level": "(+1/0)", "method": "Every value is calculated by DFT, and not measured, in our plane-wave PAW DFT code. Each is under its method's name: the screened hybrid HSE06; DD-r²SCAN, which is r²SCAN with a share of 1/ε∞ = 0.184 of unscreened exact exchange; the middle-range hybrid HISS; or plain r²SCAN, whose gap is too narrow. The cell has 156 sites, on r²SCAN's lattice, with one mean-value k-point and smooth cutoffs centred on 480 eV (HSE06 and HISS) and 510 eV (DD-r²SCAN and r²SCAN). Each charge's start came from a search of many sites, shapes and spins in r²SCAN and HSE06, on an earlier build. HSE06 relaxed those starts. To find two states that a downhill path joins, one charge's structure is then given the other charge and relaxed. Each method relaxed both states at those spins, and followed each along the line through the minima, with closed shells kept unpolarised. Lower electronic states were searched for at both minima's structures, and not at the other points. The points take a looser SCF tolerance than the default, which moved a test's energy by under 0.2 meV. Where the carrier leaves its orbital on the defect, the difference of the two curves is extended as a straight line. Levels have Kumagai and Oba's correction (Phys. Rev. B 89, 195205), and count from that method's own band edges. The ions beyond the cell are added, as a second vibration that a point charge displaces, to the relaxation energies, Huang–Rhys factors, light, barriers and cross-sections. Cross-sections follow Alkauskas, Yan and Van de Walle (Phys. Rev. B 90, 075202), on each method's anharmonic curves. All take HSE06's electron–phonon coupling with the bands within 26 meV of the edge, uncorrected for the cell's charge, and a point charge's Sommerfeld factor at HSE06's harmonic mean mass. That analysis is by our own code. There is no spin–orbit coupling, dispersion term, vibrational entropy or narrowing of the gap by vibrations.", "lab_check": {"result": "This kind missed most of the marks that were set before it was compared with measurements. Only its levels passed. The figures are HSE06's, mostly for Si, Ge and GaN, and no gate oxide or silicon nitride was checked.", "levels": "Passed in HSE06 and DD-r²SCAN, and missed in the other two. 55 of 57 were found, and missed by 0.13 eV on average (10% of the gap), and by up to 0.67. DD-r²SCAN's missed by 0.13, HISS's by 0.18 and r²SCAN's by 0.28. Differences within a host missed by 0.14 eV, which is 90% of their mean size, though those over 0.2 eV had the right sign in 93% of pairs. The only three in oxides (Ga₂O₃ and ZnO) were all about 0.4 eV too shallow (34 to 71% of their depth). HSE06's gaps of GaN and AlN are 8% too narrow, and the other hybrids' 5 to 16% too wide. Oxides' gaps may be further off.", "relaxation_energies": "Missed. 20 were too large by 0.17 eV on average (53% of the measured mean), as an offset and not a factor, and the other hybrids' were larger still. In GaN about 0.07 eV of that comes from how the measured ones are defined. Changes within a host were good to 28%, and those over 0.1 eV had the right sign in 96% of pairs. Ten phonon energies were 37% too low, largely as they leave out the ions beyond the cell.", "light": "Missed. All 16 energies were too low, by 0.45 eV on average (17%; DD-r²SCAN's missed by 12% and HISS's by 11%) and by up to 1.3 in ZnO, though changes over 0.2 eV within a host all had the right sign. Ten widths in GaN were within 11% on average, but their order was unreliable.", "cross_sections": "Missed badly. 30 of 44 got a value. The 16 that release under three times their relaxation energy were off by a median factor of 10, and by up to 10⁵. The other 14 were off by a median factor of about 6,000, and by up to 10¹⁰ or more, nearly all too low, as were all 7 at attractive centres.", "barriers": "Missed. The cross-sections' own had a value for only 11, which missed by 0.02 eV on average, or as much as their size. Of the 16 classical barriers on the curves, 8 were under 0.1 eV, and the rest were 0.12 to 2.3 eV. So a high barrier or a small cross-section here doesn't show that the real capture is slow."}, "known_error": "A random sample, of 69 levels of 25 defects, was repeated in HSE06 in a cell about twice as large, at one k-point. In gaps over 2 eV the levels moved by 0.3% of the gap on average, the relaxation energies by 1.5% of their mean and the barriers by 5% of theirs. In narrower gaps those were 1.3%, 7% and 27%, the last mostly in a few cases. Cross-sections typically moved under twofold, but at worst by over 10⁵ (in Ge). By the later, fuller set of those repeats, about one in nine distances between the minima, and one in seven Huang–Rhys factors, moved by 10% or more. Searching 26 crossings in all coordinates changed their barriers by about 20% of their mean, and lowered 5 by over 0.1 eV. In a small cell, VASP's HSE06 repeated 172 sums of the two relaxation energies to 0.3% of their mean in the wider gaps, and to 0.5% in the narrower. In one more it ended in another electronic state, and was 55% higher. A barrier that rests on an extended curve is rough. Searching 61 defects again, with three times the random moves, found a lower state at 7 of their 183 stable charges (4%).", "definitions": "Q is the mass-weighted distance along the straight line from the higher charge's minimum (x = 0) to the lower's (x = 1). A charge's relaxation energy is its energy at the other's structure above its own minimum. Its phonon energy is from the cell's curvature along Q about that minimum, and its Huang–Rhys factor counts the phonons in its relaxation. A barrier on the curves is the least classical energy at which the two states meet, with the carrier at its band's edge. Tunnelling or a crossing off the line can make a real activation energy far lower, and a repulsive centre's field adds to it. Marcus's is (released − λ)²/4λ, for the mean relaxation energy λ, where the two are within twofold. A capture is inverted if it releases more than the final charge's relaxation energy. Light's energies are vertical ones, between the level and that band's edge. They're given where they lie in the gap and both charges keep the carrier on the defect, and don't show that it glows. A width is at half height, for a Gaussian. It takes one vibration along the line for all those in the cell, and so is narrower than they would give wherever soft and stiff ones both take part. A cross-section is for direct capture by many phonons alone, into one final structure, and is the coefficient over √(3kT/m), with the density-of-states mass. It leaves out capture through excited or hydrogen-like states, other vibrations, Auger capture and light, so a real one can be far larger. The carrier is taken to be in its band, though many oxides trap holes by themselves. A host's atom between the sites, with an empty site beside it, has sometimes just swung aside by about 1 Å, with its bonds whole. A small v is a vacancy.", "notes_with_values_in_HSE06_unless_they_name_another_method": ["Some of these results are doubtful; see the notes after them."], "band_gap_eV": {"HSE06": 3.21, "DD-r²SCAN": 3.69, "HISS": 4.06, "r²SCAN": 2.36}, "level_above_valence_band_eV": {"HSE06": 0.06, "DD-r²SCAN": 0.34, "HISS": 0.4}, "distance_between_the_minima_u½Å": {"HSE06": 2.11, "DD-r²SCAN": 2.15, "HISS": 2.15}, "longest_move_of_an_atom_Å": {"HSE06": 0.17, "DD-r²SCAN": 0.17, "HISS": 0.15}, "part_of_each_relaxation_energy_from_ions_beyond_the_cell_eV": 0.14, "states": [{"charge": 1, "net_spin_μB": 1, "structure_in_HSE06": "One Ca lies on a 4-fold site of Ga, with 4 N at 2.19 to 2.26 Å. One Ca lies on a 4-fold site of Ga, with 5 N at 2.19 to 2.92 Å. Those two atoms are 3.38 Å apart.", "relaxation_is_a_rough_one_from_an_extended_curve_in": "HSE06 and DD-r²SCAN", "relaxation_energy_eV": {"HSE06": 0.56, "DD-r²SCAN": 0.59, "HISS": 0.7}, "phonon_energy_meV": {"HSE06": 29, "DD-r²SCAN": 30, "HISS": 32}, "Huang_Rhys_factor": {"HSE06": 16.0, "DD-r²SCAN": 16.0, "HISS": 19.0}}, {"charge": 0, "net_spin_μB": 2, "structure_in_HSE06": "One Ca lies on a 4-fold site of Ga, with 4 N at 2.21 to 2.23 Å. One Ca lies on a 4-fold site of Ga, with 5 N at 2.19 to 2.86 Å. Those two atoms are 3.30 Å apart.", "relaxation_energy_eV": {"HSE06": 0.64, "DD-r²SCAN": 0.69, "HISS": 0.76}, "phonon_energy_meV": {"HSE06": 31, "DD-r²SCAN": 32, "HISS": 34}, "Huang_Rhys_factor": {"HSE06": 18.0, "DD-r²SCAN": 19.0, "HISS": 20.0}}], "electron_capture": {"reaction": "Ca_Ga–Ca_Ga(+1) + e⁻ → Ca_Ga–Ca_Ga(0)", "centre": "attractive", "energy_released_eV": {"HSE06": 3.15, "DD-r²SCAN": 3.35, "HISS": 3.65}, "barrier_rests_on_an_extended_curve_in": "HSE06, DD-r²SCAN and HISS", "barrier_on_the_curves_eV": {"HISS": "over 2.5"}, "Marcus's_barrier_eV": {"HSE06": "over 2.5", "DD-r²SCAN": "over 2.5", "HISS": "over 2.5"}, "emitted_light_eV": {"HSE06": 2.51, "DD-r²SCAN": 2.66, "HISS": 2.89}, "its_width_at_0_K_eV": {"HSE06": 0.4, "DD-r²SCAN": 0.41, "HISS": 0.43}, "doubts_on_the_cross_section": "In HSE06 the capture releases over three times its relaxation energy, where one vibration gives far too little, and other routes usually take over. An attractive centre often captures much faster through its hydrogen-like states.", "direct_multiphonon_cross_section_at_300_K_cm²": {"HSE06": "under 1e-24", "DD-r²SCAN": "under 1e-24", "HISS": "under 1e-24"}, "in_HSE06": {"coupling_eV_per_u½Å": 0.0041, "coupling_taken_at": "Ca_Ga–Ca_Ga(+1)", "Sommerfeld_factor_at_300_K": 7.4}}, "hole_capture": {"reaction": "Ca_Ga–Ca_Ga(0) + h⁺ → Ca_Ga–Ca_Ga(+1)", "centre": "neutral", "energy_released_eV": {"HSE06": 0.06, "DD-r²SCAN": 0.34, "HISS": 0.4}, "barrier_rests_on_an_extended_curve_in": "HSE06 and DD-r²SCAN", "barrier_on_the_curves_eV": {"DD-r²SCAN": 0.03, "HISS": 0.04}, "Marcus's_barrier_eV": {"HSE06": 0.12, "DD-r²SCAN": 0.03, "HISS": 0.04}, "absorbed_light_that_frees_the_carrier_eV": {"HSE06": 0.7, "DD-r²SCAN": 1.03, "HISS": 1.17}, "direct_multiphonon_cross_section_at_300_K_cm²": {"HSE06": 1.8e-18, "DD-r²SCAN": 8.9e-17, "HISS": 6.5e-17}, "its_range_among_the_hybrids_in_decades": 1.7, "in_HSE06": {"coupling_eV_per_u½Å": 0.0042, "coupling_taken_at": "Ca_Ga–Ca_Ga(+1)", "Sommerfeld_factor_at_300_K": 1.0, "coefficient_at_300_K_cm³_per_s": 1.8e-11, "cross_section_cm²": {"150 K": 2.4e-19, "450 K": 4.1e-18}, "its_activation_energy_near_300_K_eV": 0.06}}, "agreement_between_methods": {"the_level_lies": {"in the gap's lower half": "HSE06, DD-r²SCAN and HISS"}, "the_lower_barrier_on_the_curves_is": {"the hole's": "HSE06, DD-r²SCAN and HISS"}, "the_electron's_capture_is": {"inverted": "HSE06, DD-r²SCAN and HISS"}, "the_hole's_capture_is": {"not inverted": "HSE06, DD-r²SCAN and HISS"}, "range_of_λ_among_the_hybrids_as_percent_of_its_mean": 20}, "atoms_in_HSE06": {"orbital_that_takes_the_carrier": "By Löwdin's projections at x = 0.5 and one k-point, which can make like atoms differ, it has 59% on N7 (mostly p), 7% on N11 (mostly p), 6% on N10 (mostly p) and 6% on N12 (mostly p), and 9% on the half of the atoms that is furthest from the defect.", "bonds_and_near_distances_that_change_most_Å_from_+1_to_0": ["Ga1–N7 1.978 → 1.902", "N7–Ga2 1.974 → 1.900", "Ga3–N7 1.968 → 1.896", "N8–Ca2 2.919 → 2.859", "N7–Ca1 2.261 → 2.211", "Ga3–N9 1.929 → 1.962"], "columns": "atom | place at x = 0, in Å from the defect's middle | move to x = 1, in Å | moments at x = 0 and 1, in μB | Bader charges likewise", "nearest_atoms": ["Ca1 | 0.75 0.42 1.45 | -0.04 -0.02 -0.12 | 0.00 0.07 | 1.47 1.46", "Ca2 | -0.75 -0.42 -1.45 | -0.02 -0.01 -0.05 | 0.10 0.09 | 1.47 1.46", "N1 | -2.65 0.55 -1.94 | -0.01 0.01 -0.01 | 0.02 0.02 | -1.73 -1.73", "N2 | -0.85 -2.56 -1.94 | 0.00 -0.02 -0.01 | 0.02 0.02 | -1.73 -1.74", "N3 | 2.52 -0.60 0.65 | 0.03 -0.02 -0.01 | 0.00 0.00 | -1.74 -1.74", "N4 | 0.74 2.47 0.66 | 0.00 0.04 -0.01 | 0.00 0.00 | -1.74 -1.74", "N5 | -1.11 -0.63 0.81 | -0.05 -0.03 -0.06 | 0.71 0.71 | -1.33 -1.33", "N6 | 1.14 0.65 -1.99 | 0.00 0.00 0.01 | 0.66 0.66 | -1.33 -1.34", "N7 | 0.72 0.42 3.71 | 0.00 0.00 -0.17 | -0.65 0.00 | -1.33 -1.74", "N8 | -0.83 -0.47 -4.37 | 0.00 0.00 0.01 | 0.01 0.01 | -1.69 -1.69", "Ga1 | 2.42 -0.55 4.02 | -0.09 0.05 -0.03 | -0.01 0.00 | 1.68 1.68", "Ga2 | 0.73 2.37 4.03 | 0.00 -0.10 -0.03 | -0.01 0.00 | 1.68 1.68", "Ga3 | -0.96 -0.55 4.02 | 0.09 0.05 -0.02 | -0.01 0.00 | 1.68 1.68", "N9 | -2.47 0.44 3.33 | 0.00 0.00 0.01 | 0.02 0.01 | -1.68 -1.69", "N10 | 2.35 -0.49 5.95 | 0.01 0.00 0.00 | -0.05 0.00 | -1.66 -1.69", "N11 | -0.87 -0.50 5.95 | -0.01 -0.01 0.00 | -0.06 0.00 | -1.66 -1.69", "N12 | 0.74 2.28 5.95 | 0.00 0.01 0.00 | -0.05 0.00 | -1.66 -1.69"]}, "curves_in_HSE06": {"columns": "x | Q in u½Å | the cell's energy in eV above its own minimum, of Ca_Ga–Ca_Ga(+1) | of Ca_Ga–Ca_Ga(0). Brackets mark a point that the curve leaves out, as one charge's electrons are changing their state there or before it, and a dash one that wasn't obtained.", "points": ["-1.77 | -3.74 | 1.394 | (2.031)", "-1.16 | -2.44 | 0.600 | (1.256)", "-0.58 | -1.22 | 0.148 | (0.821)", "0.00 | 0.00 | 0.000 | 0.500", "0.25 | 0.53 | 0.027 | 0.285", "0.50 | 1.05 | 0.102 | 0.128", "0.75 | 1.58 | (0.204) | 0.032", "1.00 | 2.11 | (0.241) | 0.000", "1.52 | 3.21 | (0.385) | 0.143", "2.06 | 4.35 | – | 0.603", "2.62 | 5.52 | – | 1.401", "3.20 | 6.75 | – | 2.598"]}, "host_crystal": {"primitive_cell_Å": ["3.1839 0.0000 0.0000", "-1.5920 2.7574 0.0000", "0.0000 0.0000 5.1846"], "supercell_matrix": [[3, -1, 1], [-2, -3, 2], [1, -2, -2]], "nearest_image_Å": 12.6, "means_over_directions_in_r²SCAN": {"optical_permittivity": 5.43, "static_permittivity": 9.95, "mean_longitudinal_optical_phonon_meV": 91}, "masses_of_one_band_and_valley_in_HSE06": {"electron": {"density_of_states": 0.2, "harmonic_mean": 0.2}, "hole": {"density_of_states": 1.4, "harmonic_mean": 0.51}}}, "notes_on_the_results": {"notes_with_values_in_HSE06_unless_they_name_another_method": ["This Ca_Ga–Ca_Ga(+1) lies 0.51 eV above the lowest that was found at that charge, and so is metastable. The level between the two charges' lowest states is at 0.57 eV from the valence band's edge.", "Ca_Ga–Ca_Ga(+1) has opposed moments, and may be a broken-symmetry stand-in for its true spin state.", "Ca_Ga–Ca_Ga(0) is never the lowest charge (a negative U), by at least 0.05 eV: +1 and -1 are equal at 0.52 eV from the valence band's edge.", "In HSE06, DD-r²SCAN and HISS Ca_Ga–Ca_Ga(0) changes its electronic state on the way to the conduction band, probably as its remaining hole hops to the carrier's atom. Its curve is extended from before that change.", "In r²SCAN a carrier spread over the cell on relaxing, so there are no values."]}, "run_times": ["HSE06 relaxation and search for lower electronic states in our DFT code, 4 runs (156 atoms): 23 to 45 s each on one H100.", "HSE06 in our DFT code: both charges' relaxations, the points of both curves, and the searches for lower electronic states (156 atoms): 249 s on one H100.", "HSE06 relaxation of the perfect supercell, and band edges in the primitive cell, in our DFT code (156 atoms): 19 s on one H200.", "HSE06 electron–phonon couplings with the band edges in our DFT code (156 atoms): 108 s on one H100.", "DD-r²SCAN in our DFT code: both charges' relaxations, the points of both curves, and the searches for lower electronic states (156 atoms): 307 s on one H100.", "DD-r²SCAN relaxation of the perfect supercell, and band edges in the primitive cell, in our DFT code (156 atoms): 17 s on one H200.", "HISS in our DFT code: both charges' relaxations, the points of both curves, and the searches for lower electronic states (156 atoms): 371 s on one H100.", "HISS relaxation of the perfect supercell, and band edges in the primitive cell, in our DFT code (156 atoms): 28 s on one H200.", "r²SCAN in our DFT code: both charges' relaxations, the points of both curves, and the searches for lower electronic states (156 atoms): 3,328 s on 32 vCPUs (Intel Xeon Platinum 8124M).", "r²SCAN relaxation of the perfect supercell, and band edges in the primitive cell, in our DFT code (156 atoms): 12 s on one H200."]}